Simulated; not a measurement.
{"formula": "Y3ScO6", "space_group": "Cmc2_1", "property": "Bader charges", "method": {"name": "r²SCAN, with Bader's analysis of the density", "program": "our DFT code", "known_error": "In our tests on over 100 crystals, our DFT code's and VASP's mean charges of an element differed by 0.01 e in the median, and by about 0.3 e at most, in perchlorates, where our DFT code's match a calculation with all the electrons."}, "notes": ["Sites are numbered by element in the order of the structure's list, and are given only where an element's atoms differ by 0.05 e or more.", "A Bader charge is not an oxidation state: in a salt it's usually smaller, and in an alloy it also counts how the atoms share the space.", "Our own script averages the atoms' charges, and gives any maximum of the density on a bond between two like atoms of a non-metal or metalloid to those atoms.", "The remaining notes are on the crystal's structure and ground state.", "The gap in r²SCAN is typically 20 to 30% too narrow, by our tests."], "caution": "The crystal's structure or ground state is in some doubt; see the notes after the results.", "values": {"mean_charges_e": {"Y": 2.22, "Sc": 2.0, "O": -1.44}, "charges_of_unlike_sites_e": {"O1": -1.44, "O2": -1.47, "O3": -1.42, "O4": -1.46}, "mean_basin_volumes_Å3": {"Y": 12.4, "Sc": 9.5, "O": 14.7}}, "structure": {"cell": {"a": 8.909, "b": 10.938, "c": 5.533}, "sites": [["Y", "4a", 0, 0.1028, 0], ["Y", "8b", 0.1998, 0.3874, 0.053], ["Sc", "4a", 0, 0.3388, 0.57], ["O", "4a", 0, 0.2775, 0.2254], ["O", "4a", 0, 0.4825, 0.8346], ["O", "8b", 0.1557, 0.2477, 0.7494], ["O", "8b", 0.1608, 0.0147, 0.2743]], "relaxed_in": "r²SCAN", "starting_structure": "a calculated one from the Alexandria database"}, "ground_state": {"method": "r²SCAN", "program": "our DFT code", "energy_above_hull_meV_per_atom": 66, "magnetic_order": "none"}, "notes_on_the_results": {"notes": ["The remaining notes are on the crystal's structure and ground state.", "The crystal lies 66 meV per atom above another structure of this formula, one built by analogy with a form of Ho₃ScO₆, in space group R-3."]}, "run_times": {"this_property": ["Our DFT code, r²SCAN single point with Bader charges (20 atoms, 180 k-points): 27 s on 4 vCPUs (AMD EPYC)."]}}